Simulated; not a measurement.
{"formula": "Rh4GaAs", "space_group": "Pmc2_1", "property": "plasma frequency and Fermi velocity", "method": {"name": "r²SCAN", "program": "The DFT code and BoltzTraP2 26.3.1", "known_error": "In our tests on 28 metals, its plasma frequencies missed the measured ones by 13% in the median and were mostly too high, most of all in the magnets Fe and FeSn, at 1.7 and 2.6 times the measured."}, "notes": ["BoltzTraP2 interpolated the bands from 1404 irreducible k-points. The sums over the Fermi surface are at 300 K, without spin–orbit coupling. The plasma frequency is Drude's, unscreened. All electrons are taken to have one mean free path λ, which isn't calculated. Correlations that make electrons heavier are left out."], "values": {"plasma_frequency_eV": 2.45, "rms_fermi_velocity_1e5_m_per_s": 1.98, "resistivity_times_mean_free_path_1e-16_ohm_m2": 18.1, "lowest_plasma_frequency_eV": 2.3, "highest_plasma_frequency_eV": 2.58, "resistivity_times_mean_free_path_along_best_axis_1e-16_ohm_m2": 16.9, "resistivity_times_mean_free_path_along_worst_axis_1e-16_ohm_m2": 19.0}, "structure": {"cell": {"a": 4.02, "b": 7.587, "c": 5.5}, "sites": [["Rh", "2a", 0, 0.0521, 0], ["Rh", "2a", 0, 0.311, 0.3625], ["Rh", "2b", 0.5, 0.1717, 0.6805], ["Rh", "2b", 0.5, 0.4592, 0.0658], ["Ga", "2a", 0, 0.3625, 0.8091], ["As", "2b", 0.5, 0.1539, 0.2328]], "relaxed_in": "r²SCAN", "starting_structure": "a calculated one from the Materials Project"}, "ground_state": {"method": "r²SCAN", "program": "dft", "energy_above_hull_meV_per_atom": 60, "magnetic_order": "none"}, "notes_on_the_results": {"notes": ["The plasma frequency is 2.58 eV along b, 2.45 along c and 2.30 along a, with a root mean square of 2.45. On their own k-mesh, these sums have 0.81 states per eV and atom at the Fermi level.", "The resistivity times λ is 16.9 × 10⁻¹⁶ Ω m² along b, 18.6 along c and 19.0 along a, with a harmonic mean of 18.1."]}, "run_times": {"this_property": ["r²SCAN single point with band energies, 8 runs (12 atoms, 280 k-points): from 15 s (bands at 90 k-points) to 50 s (bands at 702 k-points) on 16 vCPUs (AMD EPYC), summing to 4.0 min.", "BoltzTraP2, band interpolation and Boltzmann transport, 4 runs (12 atoms, 8 bands): from 3 s (90 irreducible k-points) to 10 s (1,404 irreducible k-points) on 4 vCPUs (Intel Xeon), summing to 22 s.", "Together these used 65 vCPU-minutes."]}}